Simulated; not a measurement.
{"formula": "HfTiRh", "space_group": "I4mm", "property": "Bader charges", "method": {"name": "r²SCAN, with Bader's analysis of the density", "program": "our DFT code", "known_error": "In our tests on over 100 crystals, our DFT code's and VASP's mean charges of an element differed by 0.01 e in the median, and by about 0.3 e at most, in perchlorates, where our DFT code's match a calculation with all the electrons."}, "notes": ["A Bader charge is not an oxidation state: in a salt it's usually smaller, and in an alloy it also counts how the atoms share the space.", "Our own script averages the atoms' charges, and gives any maximum of the density on a bond between two like atoms of a non-metal or metalloid to those atoms.", "Electrons between the atoms, as in an electride, count as an atom's unless the density has a maximum there.", "The values leave out spin–orbit coupling."], "values": {"mean_charges_e": {"Hf": 0.6, "Ti": 1.0, "Rh": -1.6}, "mean_basin_volumes_Å3": {"Hf": 17.4, "Ti": 11.8, "Rh": 21.5}}, "structure": {"cell": {"a": 3.15, "c": 10.22}, "sites": [["Hf", "2a", 0, 0, 0], ["Ti", "2a", 0, 0, 0.3167], ["Rh", "2a", 0, 0, 0.6664]], "relaxed_in": "r²SCAN", "starting_structure": "a calculated one from the Open Quantum Materials Database"}, "ground_state": {"method": "r²SCAN", "program": "our DFT code", "energy_above_hull_meV_per_atom": 28, "magnetic_order": "none"}, "run_times": {"this_property": ["Our DFT code, r²SCAN single point with Bader charges (3 atoms, 3,969 k-points): 34 s on 4 vCPUs (Intel Xeon)."]}}